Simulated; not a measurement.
{"property": "binding energies and charge levels of a defect pair", "host": "wurtzite GaN", "formula": "GaN", "space_group": "P6_3mc", "defect": "Mn on a site of Ga next to P on a site of N", "symbol": "Mn_Ga–P_N", "method": "The defects' values and the gaps are calculated by DFT, and not measured. The main ones are the hybrid HSE06's, with r²SCAN's beside them where those were obtained. The program is the DFT code, a plane-wave PAW code, at 420 eV, with one mean-value k-point in each supercell. In every functional the cell is held at r²SCAN's lattice, and the host's sites and the distances between them are r²SCAN's. At each charge r²SCAN relaxed many starts in the small cell (sites, bonds made or broken, spins and random moves), and the best of those in the main cell. HSE06 then relaxed the best few at the charges that might be stable, with further starts where a carrier might settle on one atom. Charged cells have Kumagai and Oba's correction (Phys. Rev. B 89, 195205), by our own code, with the static permittivity. Band edges are the perfect crystal's in the same functional, a hybrid's from a coarse mesh plus r²SCAN's change to a fine one, and they aren't shifted to the measured gap. As a check of the size, r²SCAN's lowest structures were relaxed again in the large cell. There is no spin–orbit coupling, dispersion term or vibrational energy. Each run's spin is collinear and fixed. Open shells with no net spin were tried only on dangling bonds in a covalent crystal, or where some moments had turned over by themselves. Holes on separate anions were mostly tried only with parallel spins, so their net spin is undecided.", "known_error": "Against 60 measured levels of pairs, most of them in Si and none a deep one in an oxide, this method's HSE06 missed by 0.09 eV on average and by at most 0.42, so close levels or spins may be in the wrong order, and 14 of the 60 came out metastable or at or beyond a band's edge. Against 18 measured binding energies HSE06 missed by 0.21 eV on average and by at most 0.74, nearly always binding too strongly. Other functionals' values weren't checked against measurements. Levels in wide-gap oxides and nitrides are probably less sure, since they move with the share of exact exchange. The large cell moved about 95% of r²SCAN's levels and bindings by 0.09 eV or less, though it tends to move a layered host's further. Searching 61 defects again, with three times the random moves, found a lower state in HSE06 for 5 of them, by 0.2 to 0.5 eV, and at 7 of 183 stable charges.", "definitions": "The two parts are nearest neighbours of their kinds of site, and an interstitial lies beside its partner or on an atom beside it. A binding energy is the separate parts' energy less the pair's, so it's positive where they attract. At a fixed charge the parts share it in the cheapest way that their counted states allow, which may leave a hole (h⁺) or an electron (e⁻) to the crystal. At a given Fermi level each has its own stable charge, and electrons come and go at that level. A neutral defect is the lowest of its neutral state and its charged ones with their carriers given to the crystal, at the band's edge or self-trapped. Each charge has the lowest sites, shape and spin that were found for it, so a level may join states on unlike sites. Levels are thermodynamic. Stable charges, structures and unlabelled values are HSE06's. A level at or just beyond an edge is of a localised state, and may lie inside the real gap, above all where HSE06's is too narrow. Another functional's values are for the same charges, from its own valence band, and may lie outside its own gap. They're left out where no such state was obtained in it, or its lowest isn't counted. A state isn't counted if a carrier has over 30% of its weight spread on the far half of the atoms, so shallow, hydrogen-like levels are missing, and such a donor or acceptor shows as charged across the gap. Nor is one in which the host breaks down at an extreme charge, by joining its anions with more holes than the parts bring or by further atoms leaving their sites, though most that have a milder charge's shape do count, as do most pairs with v_O at +2. Such states weren't searched in full. A state's energy is its cell's less the perfect cell's, with its electrons exchanged at the valence band's top and no reservoir for its atoms. Its nearest atoms are in Å from its middle. An atom's moment is the spin in its share of the cell, which can be a neighbour's dangling bond's. A small v is a vacancy.", "notes_with_values_in_HSE06_unless_they_name_another_method": [], "band_gap_eV": {"HSE06": 3.2, "r2SCAN": 2.35}, "binding_energies": {"at_fixed_charge": [{"reaction": "Mn_Ga(+2) + P_N(0) → Mn_Ga–P_N(+2)", "binding_eV": {"HSE06": 0.89, "r2SCAN": 0.85, "r2SCAN_in_the_large_cell": 0.86}}, {"reaction": "Mn_Ga(+1) + P_N(0) → Mn_Ga–P_N(+1)", "binding_eV": {"HSE06": 0.9, "r2SCAN": 0.86, "r2SCAN_in_the_large_cell": 0.87}}, {"reaction": "Mn_Ga(0) + P_N(0) → Mn_Ga–P_N(0)", "binding_eV": {"HSE06": 0.69, "r2SCAN": 0.68, "r2SCAN_in_the_large_cell": 0.69}}, {"reaction": "Mn_Ga(-1) + P_N(0) → Mn_Ga–P_N(-1)", "binding_eV": {"HSE06": -0.03, "r2SCAN": 0.03, "r2SCAN_in_the_large_cell": 0.03}}], "by_fermi_level_in_HSE06": [{"fermi_level": "the valence band's top", "reaction": "Mn_Ga(+2) + P_N(+1) + e⁻ → Mn_Ga–P_N(+2)", "binding_eV": {"HSE06": 0.73}}, {"fermi_level": "mid-gap", "reaction": "Mn_Ga(0) + P_N(0) → Mn_Ga–P_N(0)", "binding_eV": {"HSE06": 0.69}}, {"fermi_level": "the conduction band's bottom", "reaction": "Mn_Ga(-1) + P_N(0) → Mn_Ga–P_N(-1)", "binding_eV": {"HSE06": -0.03}}], "between_neutral_defects_in_HSE06": {"binding_eV": {"HSE06": 0.69}, "with_their_carriers_in_the_crystal": []}}, "stable_charges_in_HSE06": [2, 1, 0, -1], "charge_transition_levels": [{"transition": "(+2/+1)", "above_valence_band_eV": {"HSE06": 0.43, "r2SCAN": 0.37, "r2SCAN_in_the_large_cell": 0.4}, "below_conduction_band_in_HSE06_eV": 2.77}, {"transition": "(+1/0)", "above_valence_band_eV": {"HSE06": 1.07, "r2SCAN": 0.99, "r2SCAN_in_the_large_cell": 0.98}, "below_conduction_band_in_HSE06_eV": 2.12}, {"transition": "(0/-1)", "above_valence_band_eV": {"HSE06": 2.32, "r2SCAN": 2.07, "r2SCAN_in_the_large_cell": 2.07}, "below_conduction_band_in_HSE06_eV": 0.88}], "parts_alone": {"Mn_Ga": {"stable_charges_in_HSE06": [2, 1, 0, -1], "charge_transition_levels": [{"transition": "(+2/+1)", "above_valence_band_eV": {"HSE06": 0.44, "r2SCAN": 0.38, "r2SCAN_in_the_large_cell": 0.4}, "below_conduction_band_in_HSE06_eV": 2.76}, {"transition": "(+1/0)", "above_valence_band_eV": {"HSE06": 0.86, "r2SCAN": 0.81, "r2SCAN_in_the_large_cell": 0.8}, "below_conduction_band_in_HSE06_eV": 2.34}, {"transition": "(0/-1)", "above_valence_band_eV": {"HSE06": 1.6, "r2SCAN": 1.42, "r2SCAN_in_the_large_cell": 1.41}, "below_conduction_band_in_HSE06_eV": 1.6}]}, "P_N": {"stable_charges_in_HSE06": [1, 0], "charge_transition_levels": [{"transition": "(+1/0)", "above_valence_band_eV": {"HSE06": 0.16, "r2SCAN": -0.08, "r2SCAN_in_the_large_cell": -0.07}, "below_conduction_band_in_HSE06_eV": 3.04}]}}, "states": [{"method": "HSE06", "charge": 4, "stable_for_fermi_levels_eV": null, "net_spin_μB": 2, "structure": "One Mn lies 0.53 Å from a 4-fold site of Ga, with 3 N at 1.77 to 1.79 Å and 1 P at 2.22 Å. One P lies 0.68 Å from a 4-fold site of N, with 1 N at 1.81 Å, 1 Mn at 2.22 Å and 2 Ga at 2.30 to 2.31 Å. Those two atoms are 2.22 Å apart. Of the host's other atoms, these have drawn apart: Ga–N from 1.95 to 3.14 Å. Its largest moments, in μB, are 2.32 on Mn and -0.12 on P.", "energy_eV": {"HSE06": -483.688}, "of_which_Kumagai_Oba_correction_eV": 2.749}, {"method": "HSE06", "charge": 2, "stable_for_fermi_levels_eV": [0.0, 0.43], "net_spin_μB": 2, "structure": "One Mn lies 0.40 Å from a 4-fold site of Ga, with 3 N at 1.79 to 1.80 Å and 1 P at 2.17 Å. One P lies on a 4-fold site of N, with 1 Mn at 2.17 Å and 3 Ga at 2.27 Å. Those two atoms are 2.17 Å apart. Its largest moments, in μB, are 2.29 on Mn and -0.12 on P.", "energy_eV": {"HSE06": -485.146}, "of_which_Kumagai_Oba_correction_eV": 0.795, "nearest_atoms": ["Mn 0.00 0.00 -1.08", "P 0.00 0.00 1.08", "N 0.00 -1.77 -1.36", "N -1.54 0.89 -1.36", "N 1.54 0.89 -1.36", "Ga 0.00 -2.09 1.97", "Ga -1.81 1.04 1.97", "Ga 1.81 1.04 1.97"], "next_state_found": {"method": "HSE06", "higher_by_eV": {"HSE06": 0.05}, "net_spin_μB": 2, "structure": "One Mn lies 0.34 Å from a 4-fold site of Ga, with 3 N at 1.79 Å and 1 P at 2.15 Å. One P lies on a 4-fold site of N, with 1 Mn at 2.15 Å and 3 Ga at 2.27 to 2.28 Å. Those two atoms are 2.15 Å apart. Its largest moments, in μB, are 2.26 on Mn and -0.11 on P."}}, {"method": "HSE06", "charge": 1, "stable_for_fermi_levels_eV": [0.43, 1.07], "net_spin_μB": 3, "structure": "One Mn lies 0.47 Å from a 4-fold site of Ga, with 3 N at 1.88 to 1.89 Å and 1 P at 2.21 Å. One P lies on a 4-fold site of N, with 1 Mn at 2.21 Å and 3 Ga at 2.25 to 2.26 Å. Those two atoms are 2.21 Å apart. Its largest moments, in μB, are 3.13 on Mn and -0.17 on P.", "energy_eV": {"HSE06": -484.714}, "of_which_Kumagai_Oba_correction_eV": 0.24, "nearest_atoms": ["Mn 0.02 0.02 -1.11", "P -0.02 -0.02 1.11", "N 1.58 -1.02 -1.33", "N -0.08 1.89 -1.33", "N -1.59 -0.94 -1.32", "Ga -0.04 2.05 2.00", "Ga 1.76 -1.07 2.00", "Ga -1.82 -1.05 1.99"], "next_state_found": {"method": "HSE06", "higher_by_eV": {"HSE06": 0.11}, "net_spin_μB": 3, "structure": "One Mn lies 0.40 Å from a 4-fold site of Ga, with 3 N at 1.87 to 1.88 Å and 1 P at 2.19 Å. One P lies on a 4-fold site of N, with 1 Mn at 2.19 Å and 3 Ga at 2.25 to 2.26 Å. Those two atoms are 2.19 Å apart. Its largest moments, in μB, are 3.10 on Mn and -0.16 on P."}}, {"method": "HSE06", "charge": 0, "stable_for_fermi_levels_eV": [1.07, 2.32], "net_spin_μB": 4, "structure": "One Mn lies 0.50 Å from a 4-fold site of Ga, with 3 N at 1.99 Å and 1 P at 2.24 Å. One P lies on a 4-fold site of N, with 1 Mn at 2.24 Å and 3 Ga at 2.24 Å. Those two atoms are 2.24 Å apart. Its largest moments, in μB, are 3.88 on Mn and -0.17 on P.", "energy_eV": {"HSE06": -483.64}, "of_which_Kumagai_Oba_correction_eV": 0, "nearest_atoms": ["Mn 0.00 0.00 -1.12", "P 0.00 0.00 1.12", "N -1.71 -0.98 -1.32", "N 1.72 -0.99 -1.31", "N 0.00 1.98 -1.31", "Ga -1.78 -1.02 2.01", "Ga 0.00 2.05 2.01", "Ga 1.78 -1.02 2.01", "N 0.01 0.00 -3.77"], "next_state_found": {"method": "HSE06", "higher_by_eV": {"HSE06": 0.18}, "net_spin_μB": 4, "structure": "One Mn lies 0.40 Å from a 4-fold site of Ga, with 3 N at 1.97 to 1.98 Å and 1 P at 2.21 Å. One P lies on a 4-fold site of N, with 1 Mn at 2.21 Å and 3 Ga at 2.24 to 2.25 Å. Those two atoms are 2.21 Å apart. Its largest moments, in μB, are 3.90 on Mn and -0.19 on P."}}, {"method": "HSE06", "charge": -1, "stable_for_fermi_levels_eV": [2.32, 3.2], "net_spin_μB": 5, "structure": "One Mn lies 0.44 Å from a 4-fold site of Ga, with 3 N at 2.05 Å and 1 P at 2.30 Å. One P lies on a 4-fold site of N, with 3 Ga at 2.20 Å and 1 Mn at 2.30 Å. Those two atoms are 2.30 Å apart. Its largest moments, in μB, are 4.43 on Mn.", "energy_eV": {"HSE06": -481.32}, "of_which_Kumagai_Oba_correction_eV": 0.086, "nearest_atoms": ["Mn 0.00 0.00 -1.15", "P 0.00 0.00 1.15", "N -1.75 -1.01 -1.45", "N 0.00 2.03 -1.45", "N 1.76 -1.01 -1.45", "Ga -1.77 -1.02 1.96", "Ga 0.00 2.04 1.96", "Ga 1.77 -1.02 1.96"], "next_state_found": {"method": "HSE06", "higher_by_eV": {"HSE06": 0.03}, "net_spin_μB": 5, "structure": "One P lies on a 4-fold site of N, with 3 Ga at 2.19 to 2.21 Å and 1 Mn at 2.29 Å. One Mn lies 0.43 Å from a 4-fold site of Ga, with 3 N at 2.04 Å and 1 P at 2.29 Å. Those two atoms are 2.29 Å apart. Its largest moments, in μB, are 4.43 on Mn."}}], "search": {"charges_tried": [-2, -1, 0, 1, 2, 3, 4], "r2SCAN_relaxations_in_the_small_cell": 389, "r2SCAN_relaxations_in_the_main_cell": 35, "HSE06_relaxations": 19}, "host_crystal": {"lattice": "relaxed in r²SCAN", "primitive_cell_Å": ["3.1830 0.0000 0.0000", "-1.5915 2.7566 0.0000", "0.0000 0.0000 5.1833"], "atoms_Å": ["Ga 0.0000 1.8377 0.0001", "Ga 1.5915 0.9189 2.5917", "N 0.0000 1.8377 1.9530", "N 1.5915 0.9189 4.5447"], "static_permittivity_in_r2SCAN_xx_yy_zz": [9.6, 9.6, 10.6], "supercells": {"small": {"atoms": 72, "nearest_image_Å": 9.9}, "main": {"atoms": 156, "nearest_image_Å": 12.6, "matrix": [[3, -1, 1], [-2, -3, 2], [1, -2, -2]], "k_point": [0.23, 0.27, 0.25]}, "large": {"atoms": 312, "nearest_image_Å": 16.4}}}, "run_times": ["search of many r²SCAN relaxations, four at a time, in the small cell, 9 runs (72 atoms): 752 to 2,424 s each on 16 vCPUs (AMD EPYC).", "r²SCAN relaxation, in the main cell, 41 runs: 49 to 407 s each on 8 vCPUs (AMD EPYC, Intel Xeon).", "HSE06 band edges, in the primitive cell (4 atoms): 11 s on 32 vCPUs (AMD EPYC).", "r²SCAN band edges, in the primitive cell, 2 runs (4 atoms): 6 to 9 s each on 32 vCPUs (AMD EPYC).", "HSE06 relaxation, in the main cell, 20 runs: 6 to 26 s each on one H100.", "r²SCAN relaxation, in the large cell: 58 s on 32 vCPUs (AMD EPYC).", "r²SCAN relaxation, in the large cell, 4 runs: 9 to 13 s each on one H100."]}